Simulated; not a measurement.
{"formula": "LaY2ScSe6", "space_group": "R3", "property": "phonon spectrum", "method": {"name": "harmonic phonons by finite displacements in r²SCAN+rVV10", "program": "The DFT code for the forces and phonopy 4.13 for the interpolation, with our own scripts for the force constants and sums", "known_error": "In our tests of r²SCAN on insulators without moments, the highest optical frequency at Γ, without any longitudinal shift, was typically 1.3% from the measured one (91 crystals) and the entropy at 298 K 1.2% (62), with nine in ten within about 6 and 4%, but one soft polar mode was 30% too low."}, "notes": ["The force constants are from frozen waves at 4 distinct wavevectors, on a superlattice that is at least 14 Å across.", "The LO–TO splitting is from Born charges and ε∞ found by perturbation theory with r²SCAN.", "The optical frequencies at Γ are without the shift of the longitudinal modes.", "The sums over the modes are given whether or not the crystal survives to each temperature, and leave out anharmonicity and thermal expansion.", "An instability between the calculated wavevectors could be missed, as could a weak one to a uniform strain.", "The Debye temperature is that of a Debye spectrum with the same mean frequency, and can lie far from the usual one, which rests on the sound waves.", "The dispersion's lines are in the reciprocal axes of the conventional cell, and run from Γ up to the wave that doubles the primitive cell. A point with * is interpolated, which is least sure for the lowest branches, and can make a real mode imaginary. At ζ = 0 the longitudinal modes have their shift for that direction.", "Wavevectors q are in the reciprocal axes of the conventional cell.", "The remaining notes are on the crystal's structure and ground state.", "The gap in r²SCAN+rVV10 is typically 20 to 30% too narrow, by our tests."], "values": {"has_imaginary_modes": false, "highest_frequency_cm-1": 268, "optical_frequencies_at_gamma_cm-1": [58, 79, 79, 87, 87, 93, 93, 99, 101, 127, 127, 137, 142, 142, 160, 163, 163, 172, 176, 176, 189, 193, 193, 202, 203, 203, 225], "highest_longitudinal_frequency_at_gamma_cm-1": 268, "frequencies_at_zone_boundary_cm-1": {"q = (1/2, 0, 1/2)": [25, 45, 49, 56, 67, 71, 91, 93, 101, 108, 110, 117, 124, 125, 128, 134, 139, 145, 156, 161, 167, 175, 179, 188, 194, 197, 212, 214, 228, 252], "q = (0, 1/2, 1)": [36, 46, 49, 59, 67, 76, 79, 83, 88, 95, 97, 103, 118, 130, 137, 142, 148, 161, 163, 164, 172, 178, 181, 190, 196, 198, 210, 216, 219, 228], "q = (0, 0, 3/2)": [40, 50, 50, 60, 60, 71, 97, 97, 105, 105, 108, 118, 121, 121, 126, 137, 137, 147, 160, 160, 170, 178, 178, 193, 193, 194, 204, 204, 228, 267]}, "dispersion_cm-1": {"(ζ, 0, 0)": {"ζ = 0": [0, 0, 0, 58, 79, 79, 87, 89, 93, 96, 99, 101, 127, 129, 137, 142, 142, 160, 163, 170, 172, 176, 183, 189, 193, 199, 202, 203, 225, 265], "ζ = 3/4*": [35, 42, 49, 61, 69, 77, 81, 92, 96, 103, 108, 113, 120, 120, 133, 138, 147, 152, 157, 161, 170, 177, 180, 190, 193, 195, 206, 213, 227, 253], "ζ = 3/2": [36, 46, 49, 59, 67, 76, 79, 83, 88, 95, 97, 103, 118, 130, 137, 142, 148, 161, 163, 164, 172, 178, 181, 190, 196, 198, 210, 216, 219, 228]}, "(ζ, ζ, 0)": {"ζ = 0": [0, 0, 0, 58, 79, 79, 87, 89, 93, 96, 99, 101, 127, 129, 137, 142, 142, 160, 163, 170, 172, 176, 183, 189, 193, 199, 202, 203, 225, 265], "ζ = 1/3*": [35, 41, 48, 62, 63, 73, 84, 88, 95, 100, 105, 110, 118, 128, 137, 139, 146, 153, 159, 163, 171, 172, 183, 189, 193, 196, 207, 215, 227, 240], "ζ = 1/2": [36, 46, 49, 59, 67, 76, 79, 83, 88, 95, 97, 103, 118, 130, 137, 142, 148, 161, 163, 164, 172, 178, 181, 190, 196, 198, 210, 216, 219, 228]}, "(0, 0, ζ)": {"ζ = 0": [0, 0, 0, 58, 79, 79, 87, 87, 93, 93, 101, 107, 127, 127, 137, 142, 142, 163, 163, 172, 176, 176, 182, 193, 193, 197, 203, 203, 211, 268], "ζ = 3/4*": [30, 32, 44, 61, 72, 73, 85, 91, 92, 102, 104, 115, 119, 126, 139, 140, 142, 157, 161, 163, 171, 177, 178, 191, 194, 195, 202, 206, 223, 268], "ζ = 3/2": [40, 50, 50, 60, 60, 71, 97, 97, 105, 105, 108, 118, 121, 121, 126, 137, 137, 147, 160, 160, 170, 178, 178, 193, 193, 194, 204, 204, 228, 267]}}, "density_of_states": {"bin_width_cm-1": 20, "percent_of_modes": [0, 5, 7, 9, 12, 11, 9, 11, 12, 13, 7, 4, 2, 0]}, "mean_frequency_cm-1": 135, "mean_frequency_by_element_cm-1": {"La": 104, "Y": 140, "Sc": 186, "Se": 130}, "debye_temperature_of_the_mean_frequency_K": 259, "widest_gap_cm-1": 0, "zero_point_energy_meV_per_atom": 25.1, "vibrational_free_energy_meV_per_atom": {"50 K": 24, "100 K": 19, "200 K": -5, "298 K": -41, "600 K": -193, "1000 K": -454}, "vibrational_entropy_J_per_K_mol_atoms": {"50 K": 5.6, "100 K": 15.4, "200 K": 29.8, "298 K": 39.1, "600 K": 56.2, "1000 K": 68.9}, "isochoric_heat_capacity_J_per_K_mol_atoms": {"50 K": 9.7, "100 K": 18.1, "200 K": 22.8, "298 K": 23.9, "600 K": 24.7, "1000 K": 24.9}, "isochoric_specific_heat_at_298_K_J_per_g_K": 0.287, "mean_on_site_force_constant_N_per_m": {"La": 111, "Y": 119, "Sc": 100, "Se": 92}, "rms_displacement_along_one_axis_at_298_K_Å": {"La": 0.114, "Y": 0.103, "Sc": 0.104, "Se": 0.115}, "rms_displacement_along_one_axis_at_0_K_Å": {"La": 0.04, "Y": 0.042, "Sc": 0.05, "Se": 0.046}, "rms_displacement_by_axis_at_298_K_Å": {"La": {"c": 0.119, "perpendicular to c": 0.111}, "Y": {"c": 0.107, "perpendicular to c": 0.101}, "Sc": {"c": 0.107, "perpendicular to c": 0.103}, "Se": {"c": 0.12, "perpendicular to c": 0.113}}}, "structure": {"cell": {"a": 7.167, "c": 19.195}, "sites": [["La", "3a", 0, 0, 0], ["Y", "3a", 0, 0, 0.2009], ["Y", "3a", 0, 0, 0.7089], ["Sc", "3a", 0, 0, 0.5116], ["Se", "9b", 0.0081, 0.3584, 0.7744], ["Se", "9b", 0.055, 0.6898, 0.2715]], "relaxed_in": "r²SCAN+rVV10", "starting_structure": "a calculated one from the Alexandria database"}, "ground_state": {"method": "r²SCAN+rVV10", "program": "dft", "energy_above_hull_meV_per_atom": 90, "magnetic_order": "none"}, "notes_on_the_results": {"notes": ["The zone's boundary is listed only where a wave doubles the cell. The softest mode there has 68% of its kinetic energy on Se, 18% on La and 12% on Y. Se moves furthest.", "The spectrum has no gap wider than 6 cm⁻¹."]}, "run_times": {"this_property": ["r²SCAN+rVV10 single point (10 atoms, 128 k-points): 30 s on 4 vCPUs (AMD EPYC).", "r²SCAN+rVV10 single point, 92 runs: from 14 s (10 atoms, 128 k-points) to 45 s (20 atoms, 64 k-points) on 16 vCPUs (AMD EPYC), summing to 44 min.", "r²SCAN DFPT permittivity and Born charges with their ground state (10 atoms, 4×4×4 k-mesh, further k-points of its own for the field's response): 13 s on 16 vCPUs (AMD EPYC).", "phonopy, phonon spectrum and thermal properties from given force constants (10 atoms): 5 s on 4 vCPUs (AMD EPYC).", "phonopy, phonon density of states from given force constants (10 atoms): 4 s on 4 vCPUs (AMD EPYC).", "phonopy, phonon dispersion from given force constants (10 atoms): 3 s on 4 vCPUs (AMD EPYC).", "Together these used 12 vCPU-hours."]}}